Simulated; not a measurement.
{"formula": "TaRuB", "space_group": "Pmma", "property": "electric field gradients and quadrupole couplings", "method": {"name": "r²SCAN", "program": "dft", "known_error": "In our tests on 74 crystals, 83 quadrupole couplings of various elements lay typically 10% from the measured ones, and within 25% four times in five, though small ones can be far off."}, "notes": ["The gradients are for atoms at rest. Vzz is the tensor's principal value of largest size. A coupling is the size of eQVzz/h, for the isotope's tabulated quadrupole moment Q (Stone, IAEA, INDC(NDS)-0833, 2021). A site's number counts its element's sites in the structure's order.", "Spin–orbit coupling is left out, which can move the gradients at and beside Ta. In our tests it moved some heavy elements' by next to nothing, and Bi's in Bi₂Se₃ by over half.", "The remaining notes are on the crystal's structure and ground state.", "A real form can lie above another if it is made at high pressure or temperature. DFT can also misrank two forms, as r²SCAN puts rutile above anatase, and hcp Co above bcc."], "caution": "Some of these results are doubtful; see the notes after them.", "values": {"sites": {"Ta1": {"Vzz_1e21_V_per_m2": 9.62, "asymmetry": 0.58, "isotope": "181Ta", "quadrupole_coupling_size_MHz": 737, "highest_NQR_line_MHz": 152}, "Ta2": {"Vzz_1e21_V_per_m2": -5.61, "asymmetry": 0.97, "isotope": "181Ta", "quadrupole_coupling_size_MHz": 430, "highest_NQR_line_MHz": 82.7}, "Ru1": {"Vzz_1e21_V_per_m2": 5.54, "asymmetry": 0.38, "isotope": "101Ru", "quadrupole_coupling_size_MHz": 61.7, "highest_NQR_line_MHz": 18.0}, "Ru2": {"Vzz_1e21_V_per_m2": 8.22, "asymmetry": 0.92, "isotope": "101Ru", "quadrupole_coupling_size_MHz": 91.4, "highest_NQR_line_MHz": 24.5}, "B1": {"Vzz_1e21_V_per_m2": -0.33, "asymmetry": 0.39, "Vzz_axis": "along b", "isotope": "11B", "quadrupole_coupling_size_MHz": 0.319, "highest_NQR_line_MHz": 0.164}, "B2": {"Vzz_1e21_V_per_m2": 0.52, "asymmetry": 0.62, "Vzz_axis": "towards a neighbouring B", "isotope": "11B", "quadrupole_coupling_size_MHz": 0.515, "highest_NQR_line_MHz": 0.273}}}, "structure": {"cell": {"a": 10.823, "b": 3.18, "c": 6.323}, "sites": [["Ta", "2e", 0.25, 0, 0.1443], ["Ta", "4i", 0.044, 0, 0.7775], ["Ru", "2f", 0.25, 0.5, 0.7984], ["Ru", "4j", 0.1251, 0.5, 0.4263], ["B", "2e", 0.25, 0, 0.5508], ["B", "4j", 0.0841, 0.5, 0.05]], "relaxed_in": "r²SCAN", "starting_structure": "a calculated one from the Materials Project"}, "ground_state": {"method": "r²SCAN", "program": "dft", "energy_above_hull_meV_per_atom": 15, "magnetic_order": "none"}, "notes_on_the_results": {"notes": ["By Löwdin's projections, B1's p orbital along the axis of Vzz holds 0.89 electrons, and the two across it 0.90 each on average; B2's p orbital along the axis of Vzz holds 0.85 electrons, and the two across it 0.95 each on average. These counts move charge from anions to cations, so they compare only between sites with like neighbours, and to about 0.03 electron. In our tests an imbalance of under 0.2 electron followed the gradient poorly.", "At Ta1, Ta2, Ru1 and Ru2, a coarser mesh of k-points may change the gradient by up to a quarter, or by 0.04 × 10²¹ V/m² where it is small.", "Where the asymmetry is near 1, Vzz's sign and axis say little.", "The remaining notes are on the crystal's structure and ground state.", "The crystal lies 15 meV per atom above another structure of this formula, one from the Materials Project in space group Pbam."]}, "run_times": {"this_property": ["r²SCAN single point with electric field gradients, 2 runs (18 atoms): 10 s (384 k-points) and 14 s (850 k-points) on 16 vCPUs (AMD EPYC).", "r²SCAN single point (18 atoms, 384 k-points): 16 s on 16 vCPUs (AMD EPYC).", "Together these used 11 vCPU-minutes."]}}